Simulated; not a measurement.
{"formula": "Y2IrPtSi4", "space_group": "Amm2", "property": "Mössbauer parameters", "of": {"nucleus": "193Ir"}, "method": {"name": "r²SCAN", "program": "dft", "known_error": "These runs use's own PAW data, which differ from the ground state's."}, "notes": ["Spin–orbit coupling is left out, which can move the gradients at and beside Ir and Pt. In our tests it moved some heavy elements' by next to nothing, and Bi's in Bi₂Se₃ by over half."], "values": {"sites": {"Ir": {"isomer_shift_mm_per_s": 1.06, "quadrupole_splitting_mm_per_s": 0.48, "Vzz_1e21_V_per_m2": 3.05, "asymmetry": 0.28, "Vzz_axis": "along b"}}}, "structure": {"cell": {"a": 4.166, "b": 4.131, "c": 16.723}, "sites": [["Y", "2a", 0, 0, 0], ["Y", "2b", 0.5, 0, 0.2094], ["Ir", "2a", 0, 0, 0.7833], ["Pt", "2b", 0.5, 0, 0.4311], ["Si", "2a", 0, 0, 0.355], ["Si", "2a", 0, 0, 0.6435], ["Si", "2b", 0.5, 0, 0.5719], ["Si", "2b", 0.5, 0, 0.8534]], "relaxed_in": "r²SCAN", "starting_structure": "a calculated one from the Open Quantum Materials Database"}, "ground_state": {"method": "r²SCAN", "program": "dft", "energy_above_hull_meV_per_atom": 22, "magnetic_order": "none"}, "notes_on_the_results": {"notes": ["The parameters are for atoms at rest. Velocities are for the γ ray of 73 keV. The splitting has the sign of eQVzz, for the ground level's tabulated quadrupole moment Q of +751 mb (Stone, IAEA, INDC(NDS)-0833, 2021).", "By Löwdin's projections in the DFT code, Ir's d orbitals hold 8.16 electrons, and dxy + dx²−y² − (dxz + dyz)/2 − dz² is 0.00, with z along the axis of Vzz. These counts move charge from anions to cations, so they compare only between sites with like neighbours, and to about 0.03 electron. A positive imbalance makes Vzz more positive, but uneven p orbitals, which aren't counted, often outweigh it.", "The isomer shift is against Ir metal, from the density at the nucleus by a straight line that is fitted to the measured shifts of 7 sites. So few sites make the known error itself unsure, and five of them are complex ions, which we calculated in salts of our own choice."]}, "run_times": {"this_property": ["r²SCAN single point with electric field gradients (8 atoms, 2,750 k-points): 2.2 min on 4 vCPUs (Intel Xeon).", "r²SCAN single point with electric field gradients on a coarser k-mesh as a check (8 atoms, 1,296 k-points): 86 s on 4 vCPUs (Intel Xeon).", "r²SCAN single point (8 atoms, 576 k-points): 26 s on 4 vCPUs (AMD EPYC).", "Together these used 16 vCPU-minutes."]}}